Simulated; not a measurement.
{"material": "amorphous Sn₅₉Hf₂₉In₁₂ oxide", "family": "amorphous oxide semiconductors", "design": {"base": "Sn", "second": "In", "second_percent": 12, "third": "Hf", "third_percent": 29, "fourth": null, "fourth_percent": 0}, "nominal_atomic_percent": {"Hf": 9.86, "In": 4.08, "O": 65.99, "Sn": 20.07}, "method": "One cell of this glass, which learned potentials quenched from the melt and DFT then relaxed. One cell's values scatter about the glass's. Springs kept the hot anions from pairing. So fast a quench leaves more disorder than a real glass has, and the composition may really crystallise or unmix. VASP then calculated the cells in r²SCAN+rVV10 at one k-point, without spin. A cell counts as relaxed if no force is over 0.15 eV/Å. A learned potential proposes how the ions follow a strain or a field, and directions in which it slides are pinned. That can leave one cell's modulus a fifth too high. The moduli are Voigt's averages, an upper bound. Neighbours are counted within 1.32 times the cation's usual distance to its three nearest anions, and their means are over the cations. The mean bond length averages each kind of bond's median. The formation energy is from the elements' crystals and molecules, whose runs had their own cutoff and k-meshes, with no correction. The electrons' responses are plain r²SCAN's. The spectrum is of independent electrons on a finer mesh, with the empty bands raised by HSE06's shift. Tauc's line is fitted where α is 30,000 to 200,000 per cm, and no gap is given where it ends well below the cells' lowest transitions. The index is at 633 nm, from ε∞ in a finite field, with that spectrum's dispersion.", "check_against_measurements": {"summary": "Against measurements on dense films and bulk glasses of oxides and oxynitrides, this method's mean error, and its root-mean-square error in a change, were: density 1% low and 5% (45 cases); Young's modulus 18% low and 21% (29 cases); index 1% high and 3% (34 cases); dielectric constant κ 3% low and 37% (76 cases); Tauc gap 13% low and 23% (31 cases, and 1 with no value). Over amorphous materials of all sorts, they were 1% high and 2% for 50 bond lengths, and 1% high and 13% for 53 coordination numbers. No formation energy or thermal conductivity was compared.", "properties": {"density": {"bar": "met", "least_change_taken_as_resolved": "12%"}, "Young's modulus": {"bar": "missed, with an error in a change of 21% (23% among films), against a bar of 11% and 64% for predicting no change", "least_change_taken_as_resolved": "26%"}, "refractive index": {"bar": "missed, with an error in a change of 4.1% among films, against a bar of 3.5% and 19% for predicting no change", "least_change_taken_as_resolved": "7%"}, "dielectric constant κ": {"bar": "missed, with an error in a change of 37% (45% among films), against a bar of 15% and 90% for predicting no change", "least_change_taken_as_resolved": "57%"}, "mean bond length": {"bar": "missed, with an error in a change of 2.7% among films, against a bar of 2% and 22% for predicting no change", "least_change_taken_as_resolved": "4%"}, "mean coordination number": {"bar": "missed, with an error in a change of 13% (15% among films), against a bar of 10% and 69% for predicting no change", "least_change_taken_as_resolved": "17%"}}}, "atoms_in_the_cell": {"Hf": 9, "In": 4, "O": 64, "Sn": 20}, "density_g_per_cm3": 7.242, "mean_coordination": 5.939, "mean_bond_length_angstrom": 2.082, "formation_energy_ev_per_atom": -2.265, "failures": ["It gave no elastic constants. They came out unstable, which this method's noise can cause."], "structure_from_the_learned_potential": {"cubic_cell_side_angstrom": 10.824, "positions_angstrom": {"Hf": [[3.566, 8.864, 5.034], [2.567, 5.678, 6.427], [7.682, 5.716, 1.232], [8.06, 5.474, 5.502], [3.668, 1.728, 5.371], [5.628, 8.377, 1.693], [2.198, 4.037, 9.172], [4.017, 7.782, 8.113], [10.026, 4.586, 2.864]], "In": [[0.183, 6.61, 0.577], [3.524, 5.628, 0.722], [8.362, 9.996, 3.924], [6.575, 10.402, 9.678]], "O": [[6.203, 4.511, 4.874], [1.645, 3.074, 0.0], [1.607, 4.027, 7.115], [4.166, 7.567, 0.405], [3.826, 9.777, 1.791], [7.658, 9.063, 8.446], [2.747, 10.76, 6.89], [9.974, 7.364, 9.596], [7.779, 1.017, 8.151], [8.559, 10.58, 10.444], [1.011, 5.22, 2.234], [5.072, 2.022, 3.865], [7.755, 1.831, 4.724], [0.536, 6.452, 6.94], [10.648, 4.057, 8.754], [3.282, 3.844, 5.197], [7.007, 1.492, 2.129], [7.117, 7.457, 0.245], [1.637, 1.457, 5.285], [5.334, 1.301, 9.572], [1.759, 5.722, 10.467], [5.109, 1.308, 6.742], [8.685, 3.941, 6.626], [6.14, 10.108, 0.822], [3.941, 5.203, 2.724], [4.327, 1.741, 1.306], [8.078, 4.621, 3.331], [4.433, 9.584, 9.209], [9.842, 8.417, 3.764], [5.936, 7.148, 8.273], [6.357, 6.615, 2.464], [9.422, 6.521, 1.903], [1.765, 6.172, 4.594], [2.984, 2.388, 8.364], [4.302, 6.502, 5.793], [7.617, 10.017, 5.859], [10.058, 1.843, 10.339], [8.298, 6.806, 7.13], [4.393, 7.908, 3.496], [3.258, 5.809, 8.303], [6.295, 4.059, 1.543], [7.814, 5.238, 9.897], [10.4, 0.113, 4.587], [2.46, 0.221, 10.36], [2.539, 7.967, 6.681], [9.393, 10.448, 2.17], [4.199, 4.111, 10.314], [10.422, 1.503, 7.204], [2.199, 8.238, 9.276], [9.803, 5.884, 4.642], [7.594, 2.481, 10.531], [0.304, 10.157, 8.499], [6.381, 9.669, 3.282], [1.129, 8.482, 1.162], [0.129, 3.56, 4.58], [2.115, 2.612, 2.852], [1.187, 0.424, 2.196], [9.394, 4.369, 0.895], [10.669, 8.922, 6.447], [4.965, 8.993, 6.572], [9.812, 2.43, 2.458], [6.889, 7.148, 5.025], [3.889, 10.754, 4.329], [1.582, 8.913, 4.29]], "Sn": [[5.258, 6.16, 4.103], [3.668, 0.598, 8.617], [0.418, 1.71, 3.685], [0.485, 8.053, 8.214], [7.033, 1.07, 6.352], [5.192, 0.349, 2.573], [0.353, 9.503, 2.728], [9.134, 3.67, 9.916], [9.586, 0.502, 8.892], [8.754, 1.198, 1.075], [6.724, 3.1, 3.431], [2.849, 9.139, 0.149], [2.335, 1.624, 1.02], [0.221, 7.429, 5.092], [0.736, 10.792, 6.394], [7.87, 7.133, 9.17], [10.589, 3.512, 6.739], [5.604, 2.812, 0.084], [6.847, 8.29, 6.682], [2.291, 4.479, 3.58]]}}, "structure_relaxed_by_dft": {"cubic_cell_side_angstrom": 10.78, "positions_angstrom": {"Hf": [[3.536, 8.845, 5.042], [2.543, 5.652, 6.381], [7.649, 5.706, 1.228], [8.01, 5.455, 5.495], [3.643, 1.736, 5.423], [5.61, 8.37, 1.68], [2.202, 4.002, 9.085], [4.015, 7.729, 8.091], [9.989, 4.56, 2.863]], "In": [[0.163, 6.538, 0.543], [3.499, 5.598, 0.695], [8.323, 9.945, 3.923], [6.56, 10.361, 9.646]], "O": [[6.167, 4.527, 4.878], [1.681, 3.002, 10.707], [1.573, 4.009, 7.059], [4.164, 7.529, 0.378], [3.807, 9.761, 1.768], [7.654, 9.039, 8.41], [2.746, 10.676, 6.824], [9.933, 7.328, 9.542], [7.787, 1.051, 8.155], [8.551, 10.504, 10.418], [1.018, 5.185, 2.195], [5.025, 2.051, 3.892], [7.74, 1.864, 4.712], [0.526, 6.399, 6.919], [10.591, 4.033, 8.704], [3.272, 3.854, 5.183], [6.973, 1.495, 2.155], [7.096, 7.449, 0.244], [1.631, 1.447, 5.259], [5.308, 1.299, 9.534], [1.74, 5.66, 10.375], [5.116, 1.259, 6.747], [8.592, 3.901, 6.629], [6.138, 10.106, 0.838], [3.944, 5.186, 2.694], [4.31, 1.753, 1.317], [8.033, 4.615, 3.307], [4.426, 9.531, 9.182], [9.784, 8.362, 3.753], [5.931, 7.11, 8.237], [6.338, 6.616, 2.457], [9.389, 6.504, 1.919], [1.756, 6.165, 4.546], [2.986, 2.353, 8.162], [4.266, 6.553, 5.763], [7.584, 10.018, 5.854], [10.035, 1.831, 10.33], [8.287, 6.777, 7.101], [4.354, 7.905, 3.472], [3.273, 5.755, 8.242], [6.256, 4.06, 1.529], [7.766, 5.209, 9.863], [10.32, 0.119, 4.596], [2.448, 0.215, 10.293], [2.495, 7.938, 6.684], [9.355, 10.39, 2.167], [4.193, 4.095, 10.221], [10.393, 1.484, 7.187], [2.206, 8.164, 9.247], [9.765, 5.835, 4.641], [7.558, 2.458, 10.508], [0.344, 10.098, 8.479], [6.348, 9.629, 3.294], [1.13, 8.415, 1.142], [0.081, 3.519, 4.577], [2.078, 2.607, 2.822], [1.169, 0.399, 2.185], [9.386, 4.379, 0.877], [10.577, 8.877, 6.434], [4.943, 8.973, 6.566], [9.768, 2.42, 2.436], [6.882, 7.149, 5.004], [3.873, 10.732, 4.328], [1.555, 8.902, 4.294]], "Sn": [[5.235, 6.176, 4.084], [3.669, 0.579, 8.557], [0.403, 1.686, 3.669], [0.501, 8.006, 8.176], [7.049, 1.125, 6.357], [5.158, 0.363, 2.608], [0.341, 9.428, 2.698], [9.087, 3.639, 9.877], [9.587, 0.486, 8.884], [8.704, 1.179, 1.085], [6.673, 3.108, 3.427], [2.842, 9.1, 0.14], [2.327, 1.59, 1.02], [0.201, 7.392, 5.084], [0.731, 10.726, 6.354], [7.841, 7.105, 9.13], [10.508, 3.486, 6.702], [5.577, 2.802, 0.08], [6.83, 8.286, 6.656], [2.303, 4.465, 3.542]]}}, "run_times": ["melt and quench on the learned potential PET-MAD-S 1.6 (with VASP's single points, to correct its pressure), 6 runs (97 to 100 atoms): 3,299 to 4,560 s each on 16 vCPUs (AMD EPYC, Intel Xeon).", "r²SCAN+rVV10 relaxation in VASP, 6 runs (97 to 100 atoms): 610 to 2,927 s each on 16 vCPUs (AMD EPYC).", "r²SCAN response to a field in VASP, 4 runs (100 atoms): 1,205 to 3,158 s each on 16 vCPUs (AMD EPYC, Intel Xeon).", "r²SCAN+rVV10 force constants in VASP, 4 runs (100 atoms): 871 to 1,777 s each on 16 vCPUs (AMD EPYC, Intel Xeon).", "r²SCAN+rVV10 elastic constants in VASP, 4 runs (100 atoms): 1,147 to 2,615 s each on 16 vCPUs (AMD EPYC).", "HSE06 levels in VASP, 4 runs (100 atoms): 205 to 464 s each on 16 vCPUs (AMD EPYC, Intel Xeon).", "r²SCAN optical spectrum in VASP, 4 runs (100 atoms): 1,673 to 2,223 s each on 16 vCPUs (AMD EPYC, Intel Xeon).", "r²SCAN+rVV10 elastic constants in VASP, with no result, 2 runs: 1,741 to 3,000 s each on 16 vCPUs (AMD EPYC)."]}